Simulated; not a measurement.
{"formula": "Ni2Si(P2O7)2", "space_group": "C2/c", "property": "refractive index and optical absorption", "method": {"name": "r²SCAN+U by independent particles, moved to HSE06's gap, without excitons, local fields, phonons or spin–orbit coupling", "program": "dft", "known_error": "We have no test on magnets, and in our tests on 54 other crystals with direct gaps over 1.2 eV, it missed the refractive index measured below the gap by 3% on average."}, "notes": ["In a magnet one shift for all transitions is crude, and those within an ion's own shell, which colour many such crystals, are missing.", "The onsets share the error of HSE06's gap. In our tests on 44 magnetic insulators of 3d metals, HSE06 missed the measured gap, mostly an edge of absorption, by 0.7 eV on average, and was usually too wide.", "Coordinates of k are in the reciprocal axes of the conventional cell.", "The remaining notes are on the crystal's structure and ground state.", "In our tests on oxides of divalent Mn or Ni, the gap in r²SCAN with a U was mostly too narrow, by up to 1.8 eV.", "r²SCAN+U can choose the wrong magnetic order, or give one to a crystal that really has none."], "values": {"refractive_index_at_long_wavelengths": 1.62, "electronic_permittivity": 2.63, "refractive_index_at_589_nm": 1.63, "refractive_index_at_589_nm_by_polarisation": {"at 26° from c": 1.62, "at 40° from a": 1.64, "along b": 1.65}, "birefringence_at_long_wavelengths": 0.028, "birefringence_at_589_nm": 0.029, "abbe_number": 74, "onset_of_direct_absorption_at_1_per_μm_eV": 5.8, "onset_above_band_gap_eV": 0.05, "onset_of_direct_absorption_at_10_per_μm_eV": 6.78, "direct_absorption_at_589_nm_per_μm": 0, "efficiency_of_an_ideal_solar_cell_0.5_μm_thick_by_direct_absorption_percent": 0.0}, "structure": {"cell": {"a": 16.93, "b": 4.91, "c": 12.22, "beta": 103.63}, "sites": [["Ni", "8f", 0.2476, 0.1498, 0.129], ["Si", "4e", 0, 0.8385, 0.25], ["P", "8f", 0.1267, 0.3683, 0.6365], ["P", "8f", 0.1365, 0.1663, 0.4158], ["O", "8f", 0.0456, 0.353, 0.6776], ["O", "8f", 0.0642, 0.0299, 0.3318], ["O", "8f", 0.0955, 0.2172, 0.5186], ["O", "8f", 0.1442, 0.3404, 0.1201], ["O", "8f", 0.1544, 0.4305, 0.3678], ["O", "8f", 0.1946, 0.1968, 0.7073], ["O", "8f", 0.2056, 0.0318, 0.9553]], "relaxed_in": "r²SCAN+U (U = 2.4 eV on Ni)", "starting_structure": "a measured one from the Crystallography Open Database"}, "ground_state": {"method": "r²SCAN+U", "program": "dft", "energy_above_hull_meV_per_atom": 0, "magnetic_order": "antiferromagnetic"}, "notes_on_the_results": {"notes": ["Every transition is moved up by 1.29 eV, which makes the least direct gap 5.76 eV, as in HSE06. That is also its band gap.", "The transition across r²SCAN+U's least direct gap, at the zone-boundary point k = (0.5, 0.5, −0.5), is weak: its Kane energy 2|p|²/m is 0.03 eV, as a mean over polarisations. Several states lie at each end, and the Kane energy is summed over those at one end. No transition at that point up to 3.0 eV higher has a mean Kane energy of 1 eV.", "Some polarisation reaches 1 per μm at 5.76 eV, and at 6.32 eV all of them do, a spread of 0.56 eV. The first polarisation lies along c and the last along a, 76° apart. In between, the strongest absorption falls back to 1.8 per μm, at 5.95 eV.", "Up to 13 eV, the mean ε₂, smoothed, has peaks of 0.44 at 6.9 eV and 3.1 at 12.3 eV."]}, "run_times": {"this_property": ["HSE06 single point with band energies (42 atoms, 15 k-points, bands at 1 k-point, spin-polarised): 95 s on 16 vCPUs (AMD EPYC).", "r²SCAN+U single point with independent-particle optics, 2 runs (42 atoms, 96 k-points, spin-polarised): 3.8 min (1 k-point for the optics, 88 empty bands) and 36 min (132 empty bands) on 16 vCPUs (AMD EPYC).", "Together these used 11 vCPU-hours."]}}